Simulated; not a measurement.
{"series": "Loss of NCMe from Ti(NCMe)Z4 as a neutral molecule, in the gas", "what_changes": "the ligand Z, which stays", "about": "These values are gathered from the members' own records, and the series may have further members that aren't given here. A pair of members is compared in the methods that have both. The methods disagree on it if two put it in opposite orders, each by more than any stated margin, and it's otherwise too close to tell if one is within that margin. Signs are counted likewise. A percentage is null where the mean size is within the margin. Agreement between methods doesn't show that they're right.", "quantities": [{"quantity": "the reaction's enthalpy at 298 K, in kJ/mol", "methods_and_checks": ["Single points, in Gaussian bases, on PBE0-D3(BJ) structures, with shared vibrational and spin–orbit terms. CCSD(T) is in a triple-zeta basis, with MP2's correction to quadruple zeta. A member may never have been made. The check that follows covers only the members that are marked as within it. On 25 measured binding enthalpies of neutral ligands (mostly CO on transition metals, and amines and ethers on group 13), ωB97M-V is off by a mean of 13 kJ/mol (12%), and misses the marks that were set beforehand."], "members": [{"member": "TiF4(NCMe) (Z = F)", "ωB97M-V": 47.5, "PBE0-D3(BJ)": 46.0, "r²SCAN-D4": 49.2, "ωB97M(2)": 48.9, "CCSD(T)": 52.6}, {"member": "TiCl4(NCMe) (Z = Cl)", "ωB97M-V": 32.5, "PBE0-D3(BJ)": 35.0, "r²SCAN-D4": 34.6, "ωB97M(2)": 34.1, "CCSD(T)": 34.1}, {"member": "Ti(NMe2)4(NCMe) (Z = NMe2, dimethylamido)", "note": "In the lowest form found, NCMe is only loosely held, over 1.3 times the sum of the covalent radii from the centre.", "ωB97M-V": 19.6, "PBE0-D3(BJ)": 20.4, "r²SCAN-D4": 19.0, "ωB97M(2)": 18.9, "CCSD(T)": 20.6}, {"member": "Ti(OMe)4(NCMe) (Z = OMe, methoxo)", "note": "In the lowest form found, NCMe is only loosely held, over 1.3 times the sum of the covalent radii from the centre.", "ωB97M-V": 22.4, "PBE0-D3(BJ)": 23.0, "r²SCAN-D4": 21.7, "ωB97M(2)": 22.5, "CCSD(T)": 24.9}], "agreement": {"margin": 4.0, "all methods": {"on_each_member's_sign": {"agree": 4, "disagree": 0}, "on_each_pair's_order": {"agree": 5, "disagree": 0, "too_close_to_tell": 1}}, "PBE0-D3(BJ) against ωB97M-V": {"on_each_member's_sign": {"agree": 4, "disagree": 0}, "on_each_pair's_order": {"agree": 5, "disagree": 0, "too_close_to_tell": 1}, "mean_difference": 0.6, "mean_absolute_difference_as_percent_of_the_mean_size": 4.4, "mean_absolute_difference_in_changes_between_members_as_percent_of_their_mean_size": 13.0}, "r²SCAN-D4 against ωB97M-V": {"on_each_member's_sign": {"agree": 4, "disagree": 0}, "on_each_pair's_order": {"agree": 5, "disagree": 0, "too_close_to_tell": 1}, "mean_difference": 0.625, "mean_absolute_difference_as_percent_of_the_mean_size": 4.2, "mean_absolute_difference_in_changes_between_members_as_percent_of_their_mean_size": 11.4}, "ωB97M(2) against ωB97M-V": {"on_each_member's_sign": {"agree": 4, "disagree": 0}, "on_each_pair's_order": {"agree": 5, "disagree": 0, "too_close_to_tell": 1}, "mean_difference": 0.6, "mean_absolute_difference_as_percent_of_the_mean_size": 3.1, "mean_absolute_difference_in_changes_between_members_as_percent_of_their_mean_size": 8.7}, "CCSD(T) against ωB97M-V": {"on_each_member's_sign": {"agree": 4, "disagree": 0}, "on_each_pair's_order": {"agree": 5, "disagree": 0, "too_close_to_tell": 1}, "mean_difference": 2.55, "mean_absolute_difference_as_percent_of_the_mean_size": 8.4, "mean_absolute_difference_in_changes_between_members_as_percent_of_their_mean_size": 14.1}}}, {"quantity": "the length of the bond that breaks, in Å", "methods_and_checks": ["Relaxed in PBE0-D3(BJ), in the DFT code. On 33 measured gas-phase bond lengths, PBE0-D3(BJ) is off by a mean of 0.009 Å (0.5%), and passes the marks that were set beforehand."], "members": [{"member": "TiF4(NCMe) (Z = F)", "PBE0-D3(BJ)": 2.329}, {"member": "TiCl4(NCMe) (Z = Cl)", "PBE0-D3(BJ)": 2.267}]}]}